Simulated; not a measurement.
{"material": "P-6m2 WN(10-10) on C2/m CuAl(001)", "family": "joints between two conductors", "design": {"substrate": "CuAl", "film": "WN", "fit": 1}, "method": "One abrupt interface between two stoichiometric slabs in vacuum, at 0 K, with the film strained to the substrate. Indices are on the axes of each space group's standard setting. Each crystal was relaxed beforehand in r²SCAN+rVV10 in VASP. The learned potential PET-MAD ranked its faces and endings, and with D3 chose the arrangement, and but for magnetic metals and some other magnets set the film's thinning and inner displacements and each slab's far face, which DFT holds as they are. r²SCAN+rVV10 in our DFT code (PAW, 480 eV, dipole correction) relaxed up to 6 Å on each side of the interface, and the same atoms of each slab alone, for up to three pairs of endings. The values are those of the pair with the highest work of separation less the cost of its two cuts, which is the potential's less what the bare slabs gain in DFT.", "check_against_measurements": {"summary": "The works were compared with published values for 30 pairs. The 6 pairs of solid elements, whose values rest on estimated surface energies, were 0.27 J/m² off (root mean square), but the 24 of a metal on a carbide, nitride or boride, mostly measured as liquid drops and then raised by 28% (the median by which the solid metals' calculated surface energies exceed their liquids' measured surface tensions), were 1.3 J/m² too high on average, and their differences hardly beat predicting none (1.15 against 1.26 J/m²). The work functions of 41 faces, nearly all of elements, were 0.31 eV off, and 0.11 eV too low on average. Works between other compounds, and the distance, are unchecked. About a fifth of the library was added after this comparison: most of its magnets, ordered alloys and semimetals, every crystal of over 24 atoms, and those with Pr, Nd or a noble gas.", "properties": {"work of separation": {"bar": "missed, with an error in a change of 1.18 J/m², against a bar of 0.45 and 1.44 for predicting no change", "least_change_taken_as_resolved": "1.45 J/m²"}, "contact potential": {"bar": "missed, with an error in a change of 0.41 eV, against a bar of 0.30 and 0.82 for predicting no change", "least_change_taken_as_resolved": "0.45 eV"}}}, "warnings": ["Nothing tests how far the two crystals would react in time, or whether this interface could be grown. Other faces, endings or oxygen contents can give very different values."], "substrate": {"formula": "CuAl", "space_group": "C2/m", "lattice_lengths_A": [11.932, 4.062, 6.834], "face": "(001)", "cells_in_the_ending": 1, "outer_planes_before_relaxing": "CuAl₂, Cu₂ at 1.3 Å, Al₂ at 2.7 Å", "on_the_relaxed_bare_face": "each element's outermost atom lies at a depth of 0.0 Å for Cu and 0.0 Å for Al", "bare_work_function_eV": 4.04}, "film": {"formula": "WN", "space_group": "P-6m2", "lattice_lengths_A": [2.845, 2.845, 2.888], "face": "(10-10)", "cells_in_the_ending": 1, "outer_planes_before_relaxing": "N, W at 0.8 Å, N at 2.5 Å", "on_the_relaxed_bare_face": "each element's outermost atom lies at a depth of 0.0 Å for N and 0.7 Å for W", "note": "The lattice lengths are the unstrained crystal's, and the bare levels the strained film's.", "bare_work_function_eV": 5.04}, "fit": "3 cells of WN(10-10) on 1 of CuAl(001), with [1-21-3] along [010], in 24.2 Å² and 60 atoms; the film is strained by +0.4% and −2.1% in the plane and +1.0% along its normal", "values": {"work_of_separation_J_per_m2": 2.25, "shortest_distance_across_A": 1.92, "contact_potential_eV": 1.0}, "standard_errors": {}, "definitions": {"work_of_separation_J_per_m2": "The energy to part the interface into two relaxed slabs, with the film still strained.", "shortest_distance_across_A": "The shortest distance between an atom of the substrate and one of the film.", "contact_potential_eV": "The film's work function less the substrate's, on the bare faces that join."}, "search": ["the learned potential PET-MAD, with D3's dispersion, relaxed 30 placings of 3 pairs of endings, and has a work of separation of 2.31 J/m² for this one", "CuAl ends, before relaxing and in one cell of its face, in CuAl₂, Cu₂ at 1.3 Å, Al₂ at 2.7 Å", "WN ends, before relaxing and in one cell of its face, in N, W at 0.8 Å, N at 2.5 Å"], "other_endings": ["in the same DFT with CuAl ending in Cu₂, Al₂ at 1.4 Å, Al at 1.7 Å, Cu₂ at 3.0 Å, which ranks 0.55 J/m² behind: contact potential +0.55 eV and work of separation 1.70 J/m², with a bare work function of 4.49 eV for CuAl and N–Cu nearest across (its joined cell's furthest atom, of N, moved 0.16 Å)", "in the same DFT with CuAl ending in Cu₂, CuAl₂ at 1.3 Å, Cu₂ at 2.7 Å, which ranks 0.72 J/m² behind: contact potential +0.25 eV and work of separation 1.65 J/m², with a bare work function of 4.79 eV for CuAl and N–Cu nearest across (its joined cell's furthest atom, of Cu, moved 0.24 Å)"], "bonding": "shortest distance across 1.92 Å (N–Al, the film's atom first); contacts within 1.17 times their covalent radii and 0.7 Å of both atoms' shortest: N–Al 8.3 per nm² at 1.92–1.93 Å, N–Cu 4.1 per nm² at 2.03 Å", "structure": {"cell_A": [[4.062, 0.0, 0.0], [2.031, 5.966, 0.0], [0.0, 0.0, 40.96]], "symbols": "Cu Cu Al Al Al Cu Cu Al Cu Al Cu Cu Al Al Al Cu Cu Al Cu Al Cu Cu Al Al Al Cu Cu Al Cu Al W N W N W N W N W N W N W N W N W N W N W N W N W N W N W N", "substrate_atoms": 30, "positions_from_the_learned_potential_A": [[4.06, 2.42, 6.61], [2.03, 4.03, 6.66], [4.06, 0.18, 7.73], [2.03, 2.01, 7.81], [4.06, 4.26, 8.14], [2.03, 0.35, 9.47], [4.06, 1.96, 9.47], [2.03, 5.56, 10.7], [4.06, 4.13, 10.74], [2.03, 2.7, 10.75], [2.03, 0.35, 12.0], [4.06, 1.99, 12.07], [4.06, 4.07, 13.31], [4.06, 0.11, 13.53], [2.03, 2.12, 13.74], [2.03, 4.2, 14.99], [4.06, 5.84, 15.06], [4.06, 3.51, 16.31], [2.03, 2.06, 16.33], [4.06, 0.62, 16.36], [2.03, 4.25, 17.63], [4.06, 5.86, 17.66], [2.03, 1.98, 18.88], [4.06, 3.96, 19.09], [4.06, 0.04, 19.36], [4.06, 2.12, 20.6], [2.03, 3.75, 20.61], [2.03, 1.53, 21.87], [2.03, 5.93, 21.85], [4.06, 4.37, 21.89], [2.03, 3.93, 34.35], [4.06, 3.93, 33.63], [3.05, 4.93, 31.97], [5.08, 4.93, 31.11], [2.03, 3.94, 29.47], [4.06, 3.93, 28.64], [3.04, 4.93, 26.99], [5.07, 4.92, 26.2], [2.03, 3.94, 24.55], [4.06, 3.93, 23.75], [4.06, 5.92, 34.35], [2.03, 5.92, 33.63], [3.05, 0.95, 31.97], [1.01, 0.95, 31.11], [4.06, 5.92, 29.47], [2.03, 5.92, 28.64], [3.05, 0.95, 26.98], [1.02, 0.95, 26.2], [4.06, 5.92, 24.54], [2.04, 5.92, 23.83], [4.06, 1.94, 34.35], [2.03, 1.94, 33.63], [1.02, 2.94, 31.97], [3.04, 2.94, 31.11], [4.06, 1.95, 29.47], [2.03, 1.94, 28.64], [1.01, 2.94, 26.98], [3.04, 2.94, 26.19], [4.06, 1.94, 24.55], [2.04, 1.95, 23.75]], "relaxed_positions_A": [[4.06, 2.42, 6.61], [2.03, 4.03, 6.66], [4.06, 0.18, 7.73], [2.03, 2.01, 7.81], [4.06, 4.26, 8.14], [2.03, 0.35, 9.47], [4.06, 1.96, 9.47], [2.03, 5.56, 10.7], [4.06, 4.13, 10.74], [2.03, 2.7, 10.75], [2.03, 0.35, 12.0], [4.06, 1.99, 12.07], [4.06, 4.07, 13.31], [4.06, 0.11, 13.53], [2.03, 2.12, 13.74], [2.03, 4.2, 14.99], [4.06, 5.84, 15.06], [4.06, 3.51, 16.31], [2.03, 2.06, 16.33], [4.06, 0.62, 16.36], [2.03, 4.25, 17.62], [4.06, 5.87, 17.68], [2.03, 1.99, 18.9], [4.06, 3.97, 19.1], [4.06, 0.05, 19.36], [4.06, 2.13, 20.62], [2.03, 3.76, 20.63], [2.03, 1.53, 21.91], [2.03, 5.93, 21.85], [4.06, 4.37, 21.93], [2.04, 3.93, 34.44], [4.07, 3.93, 33.71], [3.05, 4.93, 32.05], [5.08, 4.93, 31.2], [2.03, 3.94, 29.56], [4.06, 3.94, 28.72], [3.05, 4.93, 27.06], [5.08, 4.93, 26.29], [2.03, 3.93, 24.64], [4.06, 3.94, 23.8], [4.07, 5.92, 34.44], [2.04, 5.92, 33.71], [3.05, 0.95, 32.05], [1.02, 0.95, 31.2], [4.07, 5.93, 29.56], [2.03, 5.92, 28.72], [3.05, 0.96, 27.06], [1.02, 0.96, 26.29], [4.07, 5.93, 24.64], [2.03, 5.93, 23.89], [4.07, 1.94, 34.44], [2.04, 1.94, 33.71], [1.02, 2.94, 32.05], [3.05, 2.94, 31.2], [4.07, 1.95, 29.56], [2.03, 1.95, 28.72], [1.02, 2.94, 27.07], [3.05, 2.94, 26.28], [4.07, 1.95, 24.64], [2.04, 1.95, 23.8]], "largest_force_eV_per_A": 0.018}, "run_times": ["structure search with the learned potential PET-MAD and D3 (60 atoms): 126 s on 16 vCPUs (AMD EPYC).", "r²SCAN+rVV10 relaxation of a slab in our DFT code, 7 runs (30 to 60 atoms): 45 to 164 s each on 16 vCPUs (AMD EPYC, Intel Xeon).", "r²SCAN+rVV10 single point of a slab in our DFT code, 7 runs (30 to 60 atoms): 26 to 157 s each on 16 vCPUs (AMD EPYC, Intel Xeon)."]}